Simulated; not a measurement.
{"formula": "TlDyCdCl6", "space_group": "P-31c", "property": "relaxed structure and formation energy", "method": {"name": "r²SCAN+rVV10", "program": "our DFT code"}, "notes": ["A learned potential took the relaxation's first steps, and DFT finished it. No distortion of lower symmetry was looked for, except any that an order of spins or orbitals brings, so the crystal may be unstable against one.", "The values with spin–orbit coupling rest on a further run, with no atom moved. All the others leave it out. In our tests on six compounds, our DFT code and VASP differed by 0.01 eV per atom on average in the coupling's effect on the formation energy.", "The hull is built from a list of measured and predicted phases of these elements, in the same method. Most of those were relaxed by a learned potential and then loosely by DFT, which in a few left the potential's cell as it was.", "Our list of phases has no other structure of this formula, so none was compared.", "Dy is calculated as trivalent, with its 4f electrons held in the core, so their moment and levels are left out. Its PAW file is pslibrary's, regenerated with an added f projector that was set by agreement with VASP.", "Holding 4f in the core leaves false steps in formation energy from one lanthanide to the next. The energy above the hull mostly cancels these steps. A frozen 4f shell overstates the lanthanides' contraction. In our r²SCAN tests against measured cells, insulators' volumes were typically 2% too large with Pr or Nd and 1 to 2% too small with Dy to Tm, against 0.5% too large with Y, La or Lu.", "The gap in r²SCAN+rVV10 is usually too narrow, but the 4f levels that are left out, above all Pr's and Tb's, can really lie inside a wide gap, and make the real one narrower still.", "Its values with spin–orbit coupling are our DFT code's without it, plus the changes that VASP finds in r²SCAN, since our DFT code can't add it with our PAW files that hold 4f electrons in the core."], "structure": {"cell": {"a": 6.866, "c": 13.315}, "sites": [["Tl", "2b", 0, 0, 0], ["Dy", "2c", "1/3", "2/3", 0.25], ["Cd", "2d", "2/3", "1/3", 0.25], ["Cl", "12i", -0.0008, 0.3762, 0.136]], "relaxed_in": "r²SCAN+rVV10", "before_relaxation": {"source": "a calculated one from the Alexandria database", "space_group": "P-31c", "cell": {"a": 6.959, "c": 14.009}, "sites": [["Tl", "2b", 0, 0, 0], ["Dy", "2c", "1/3", "2/3", 0.25], ["Cd", "2d", "2/3", "1/3", 0.25], ["Cl", "12i", 0.0015, 0.3748, 0.1415]]}}, "values": {"formation_energy_eV_per_atom": -1.938, "energy_above_hull_meV_per_atom": 39, "band_gap_eV": 4.01, "gap_is_direct": true, "least_direct_gap_eV": 4.01, "density_g_per_cm3": 4.23, "volume_Å3_per_atom": 30.2, "magnetic_order_without_4f_moments": "none", "formation_energy_with_spin_orbit_eV_per_atom": -1.918, "band_gap_with_spin_orbit_eV": 3.96, "least_direct_gap_with_spin_orbit_eV": 3.96, "dimensions_of_bonding": 3, "is_polar": false, "nearest_neighbours_Å": {"Cd–Cl": 2.63, "Dy–Cl": 2.64, "Tl–Cl": 3.16}, "neighbours": {"Tl": "6 Cl at 3.16 Å [TlCl₆ octahedron]", "Dy": "6 Cl at 2.64 Å [DyCl₆ octahedron, angles 82 to 98°]", "Cd": "6 Cl at 2.63 Å [CdCl₆ octahedron, angles 83 to 98°]", "Cl": "1 Cd at 2.63 Å, 1 Dy at 2.64 Å and 1 Tl at 3.16 Å"}, "shortest_distances_of_other_pairs_Å": {"Dy–Cd": 3.96}, "lowest_mixture_of_other_formulas": [{"formula": "Tl2DyCl5", "space_group": "Pnma", "share_of_atoms": 0.444, "formation_energy_eV_per_atom": -2.017, "structure_is_from": "Alexandria"}, {"formula": "CdCl2", "space_group": "R-3m", "share_of_atoms": 0.333, "formation_energy_eV_per_atom": -1.429, "structure_is_from": "the Materials Project"}, {"formula": "DyCl3", "space_group": "Cmcm", "share_of_atoms": 0.222, "formation_energy_eV_per_atom": -2.717, "structure_is_from": "the Materials Project"}], "energy_above_that_mixture_meV_per_atom": 39}, "notes_on_the_results": {"notes": ["Through its 6 Cl, Tl shares corners with 6 Dy and 6 Cd. Through its 6 Cl, Dy shares edges with 3 Cd, and corners with 6 Tl. Through its 6 Cl, Cd shares edges with 3 Dy, and corners with 6 Tl.", "The formation energy is relative to hcp Tl, hcp Dy (taken without spin, though weak 5d moments would lower that metal by about 20 meV per atom in r²SCAN with 4f frozen), hcp Cd and Cl₂ molecules.", "No moments survive from a start with parallel spins.", "The band gap is direct, at Γ.", "In VASP's r²SCAN, the gap with spin–orbit coupling is 4.02 eV, against 4.07 eV without it."], "on_the_method": {"known_error": "On compounds with a large volume per atom in our tests, it missed measured formation enthalpies by 0.06 eV per atom and volumes by 1.7% on average. Its competing phases and elements may have used any of our builds. Put on one zero, their energies agreed within 0.13 meV per atom in nine of ten, but about one magnetic run in fifty ended in another state."}}, "run_times": {"relaxation_and_ground_state": ["The learned potential PET-OMat, first guess at the structure, which DFT may not use (18 atoms): 10 s on 4 vCPUs (AMD EPYC).", "Our DFT code, r²SCAN+rVV10 single point (18 atoms, 32 k-points, spin-polarised): 26 s on 16 vCPUs (Intel Xeon).", "Our DFT code, r²SCAN+rVV10 relaxation, 2 runs (18 atoms): 6 s (75 k-points, 2 steps) and 23 s (32 k-points, 8 steps) on 16 vCPUs.", "Our DFT code, r²SCAN+rVV10 single point with band energies (18 atoms, 32 k-points, bands at 24 k-points): 10 s on 16 vCPUs (Intel Xeon).", "Our DFT code, r²SCAN+rVV10 single point with band energies (18 atoms, 32 k-points, bands at 9 k-points): 18 s on 4 vCPUs (Intel Xeon)."]}}